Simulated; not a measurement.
{"formula": "FeB", "space_group": "I4_1/amd", "property": "surface energy and work function", "of": {"face": "(1 1 2)", "termination": "B, with Fe at 0.16 Å beneath it as cut"}, "method": {"name": "r²SCAN on a slab", "program": "dft", "known_error": "In our r²SCAN tests on four faces of Fe and Ni, work functions were 0.25 to 1.0 eV too low, and Fe's mean surface energy matched measurement; other magnets' are untested."}, "notes": ["The slab was started in the crystal's magnetic order, and no other was tried at the face.", "The surface stress is rough: in our test on one face of a metal, it went from 0.8 to 1.9 N/m with the mesh and the thickness.", "The moments are sizes, for each element's outermost atoms, however deep those lie. Each is within a sphere whose radius is about 0.4 of its atom's shortest bond, so a change in that bond at the face changes the value by that alone.", "The cut breaks 42.7 Fe–Fe (2.60 to 2.92 Å), 36.6 Fe–B (2.16 to 2.19 Å) and 6.1 B–B (1.77 Å) bonds per nm², for the two new faces together.", "The slab is bare and stoichiometric. A learned potential (PET-OMat) chose its cut and starting positions, from which r²SCAN relaxed it. A reconstruction may have been missed, and no other thickness was tried.", "The remaining notes are on the crystal's structure and ground state.", "r²SCAN puts the magnetic metals Cr, Fe and Co too low in energy beside many of their compounds, so one that has been made can seem unstable, most of all where that element is among its competing phases.", "r²SCAN can give a metal moments that are too large, or that the real one lacks, and can choose the wrong order."], "structure": {"origin_choice": 2, "cell": {"a": 2.919, "c": 15.321}, "sites": [["Fe", "8e", 0, 0.25, 0.0736], ["B", "8e", 0, 0.25, 0.2173]], "relaxed_in": "r²SCAN", "starting_structure": "a calculated one from the Open Quantum Materials Database", "slab": {"atoms": 48, "thickness_A": 12.0, "surface_cell": {"a": 4.13, "b": 7.93, "gamma": 90.0}}}, "values": {"surface_energy_J_per_m2": 2.13, "work_function_eV": 5.03, "tensile_surface_stress_averaged_over_directions_N_per_m": 5.0, "outer_atoms_move_out_from_slab_middle_A": {"B": -0.05}, "moment_within_spheres_of_topmost_atoms_μB": {"Fe": 2.34}, "their_moment_within_spheres_in_the_crystal_μB": {"Fe": 2.19}}, "measured": ["Measured on FeB (Pnma): work function 3.6 eV."], "ground_state": {"method": "r²SCAN", "program": "dft", "energy_above_hull_meV_per_atom": 8, "magnetic_order": "ferromagnetic"}, "notes_on_the_results": {"notes": ["The remaining notes are on the crystal's structure and ground state.", "The crystal lies 8 meV per atom above another structure of this formula, one from the Materials Project in space group Cmcm."]}, "run_times": {"this_property": ["The learned potential PET-OMat, first guess at the structure, which DFT may not use (8 atoms): 7 s on 4 vCPUs (Intel Xeon).", "The learned potential PET-OMat, screening and relaxations of candidate slabs, 3 runs (at most 96 atoms): from 22 s (1 face) to 2.3 min (12 faces) on 16 vCPUs (AMD EPYC), summing to 3.6 min.", "r²SCAN relaxation in a fixed cell, 3 runs (spin-polarised, cell with vacuum): from 20 s (16 atoms, 169 k-points, 11 steps) to 2.4 min (32 atoms, 65 k-points, 5 steps) on 16 vCPUs, summing to 4.7 min.", "r²SCAN single point, 6 runs (spin-polarised): from 14 s (8 atoms, 3,249 k-points) to 2.4 min (32 atoms, 133 k-points, cell with vacuum) on 16 vCPUs, summing to 5.1 min.", "Together these used 3.6 vCPU-hours.", "These runs were for 3 cuts of its faces together."]}}